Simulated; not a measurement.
{"formula": "Ti5MnCo4", "space_group": "P4/mmm", "property": "Bader charges", "method": {"name": "r²SCAN, with Bader's analysis of the density", "program": "our DFT code", "known_error": "In our tests on over 100 crystals, our DFT code's and VASP's mean charges of an element differed by 0.01 e in the median, and by about 0.3 e at most, in perchlorates, where our DFT code's match a calculation with all the electrons."}, "notes": ["Sites are numbered by element in the order of the structure's list, and are given only where an element's atoms differ by 0.05 e or more.", "A Bader charge is not an oxidation state: in a salt it's usually smaller, and in an alloy it also counts how the atoms share the space.", "Our own script averages the atoms' charges, and gives any maximum of the density on a bond between two like atoms of a non-metal or metalloid to those atoms.", "Electrons between the atoms, as in an electride, count as an atom's unless the density has a maximum there.", "The remaining notes are on the crystal's structure and ground state.", "r²SCAN can give a metal moments that are too large, or that the real one lacks, and can choose the wrong order."], "caution": "The crystal's structure or ground state is in some doubt; see the notes after the results.", "values": {"mean_charges_e": {"Ti": 1.29, "Mn": -1.23, "Co": -1.3}, "charges_of_unlike_sites_e": {"Ti1": 1.33, "Ti2": 1.32, "Ti3": 1.24}, "mean_basin_volumes_Å3": {"Ti": 9.8, "Mn": 16.2, "Co": 16.7}}, "structure": {"cell": {"a": 2.979, "c": 14.892}, "sites": [["Ti", "1a", 0, 0, 0], ["Ti", "2g", 0, 0, 0.2016], ["Ti", "2g", 0, 0, 0.404], ["Mn", "1d", 0.5, 0.5, 0.5], ["Co", "2h", 0.5, 0.5, 0.1007], ["Co", "2h", 0.5, 0.5, 0.2993]], "relaxed_in": "r²SCAN", "starting_structure": "a calculated one from the Alexandria database"}, "ground_state": {"method": "r²SCAN", "program": "our DFT code", "energy_above_hull_meV_per_atom": 0, "magnetic_order": "ferromagnetic", "kind_of_order_is_decided_in_this_method": false}, "notes_on_the_results": {"notes": ["The remaining notes are on the crystal's structure and ground state.", "The magnetic order is undecided, since the lowest states are too close to rank with confidence."]}, "run_times": {"this_property": ["Our DFT code, r²SCAN single point with Bader charges (10 atoms, 676 k-points, spin-polarised): 2.0 min on 4 vCPUs (AMD EPYC)."]}}